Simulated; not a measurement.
{"formula": "Ba2SrPd9", "space_group": "R-3m", "property": "orbital make-up of the electronic states", "method": {"name": "r²SCAN, with Löwdin's projections of the states", "program": "our DFT code", "known_error": "In our tests on 61 crystals, our DFT code and VASP agreed within 0.05 eV on a centre and 1 point on a share nine times in ten, but another choice of orbitals often changes a share by 10 to 60% of itself, and typically moves a centre by 0.1 eV, or by 0.3 for an early metal's d and 0.7 for a metal's p."}, "notes": ["Our DFT code projects the states on free atoms' orbitals, made orthogonal by Löwdin's method, and our own script averages over energy, so counts and shares are approximate.", "A shell's centre is the mean energy of the middle 80% of its filled states, over all its element's atoms, and its marks are the means around their 10% and 90% points. Its count includes its share of the bonds, so a formally empty shell has one too.", "Energies are from the Fermi level, and states are counted down to −12 eV, or −17 for Ba 5p. A shell may have gaps between its marks, so its centre is a mean and needn't be a level. Weight in a distant band can pull a mark far out, and the centre too.", "Densities of states are of both spins, and are converged to about 5%, except beside narrow peaks and in dips. Those at the Fermi level are averaged over about 0.1 eV, so beside a steep edge they take in its tail.", "The rest of the states lies in shells that aren't named, such as most elements' outer s, or in no orbital, as between the atoms. Most metals' empty p shells aren't projected on, so their neighbours' counts and shares take in part of that weight.", "The empty d shells of Ba and Sr are projected on for the shares, and not for the counts.", "The d shells of Ba and Sr are wide enough to take in part of the neighbours' states, so their weight at the Fermi level can be too high.", "These states are calculated without spin–orbit coupling, which would split Ba 5p."], "caution": "The crystal's structure or ground state is in some doubt; see the notes after the results.", "values": {"filled_shells": {"Ba 5p": {"electrons_per_atom": 5.9, "centre_eV": -13.22, "lower_mark_eV": -13.8, "upper_mark_eV": -11.8}, "Pd 4d": {"electrons_per_atom": 9.5, "centre_eV": -2.31, "lower_mark_eV": -3.8, "upper_mark_eV": -0.8}}, "states_at_the_fermi_level_per_eV_per_atom": 0.79, "mean_states_per_eV_per_atom_in_ranges_from_the_fermi_level": {"−1.5 to 0 eV": 1.5, "−0.3 to 0 eV": 0.85, "0 to 0.3 eV": 0.44, "0 to 1.5 eV": 0.31}, "shares_at_the_fermi_level_percent": {"Pd 4d": 88, "Ba 5d": 3, "Sr 4d": 2, "the rest": 7}, "states_at_the_fermi_level_per_eV_per_atom_of_its_element": {"Ba 5d": 0.13, "Sr 4d": 0.15, "Pd 4d": 0.93}}, "structure": {"cell": {"a": 5.52, "c": 27.337}, "sites": [["Ba", "6c", 0, 0, 0.1394], ["Sr", "3a", 0, 0, 0], ["Pd", "3b", 0, 0, 0.5], ["Pd", "6c", 0, 0, 0.3325], ["Pd", "18h", 0.1666, 0.8334, 0.2523]], "relaxed_in": "r²SCAN", "starting_structure": "a calculated one from the Alexandria database"}, "ground_state": {"method": "r²SCAN", "program": "our DFT code", "energy_above_hull_meV_per_atom": 13, "magnetic_order": "ferromagnetic", "kind_of_order_is_decided_in_this_method": false}, "notes_on_the_results": {"notes": ["Within 1.5 eV of the Fermi level the density of states, per eV and atom and averaged over about 0.1 eV, is highest (2.92) at the lower end of that range. Within 1.5 eV of the Fermi level it is lowest (0.15) at +0.30 eV.", "The remaining notes are on the crystal's structure and ground state.", "The magnetic order is undecided, since the lowest states are too close to rank with confidence. DFT often gives a metal weak moments that the real one lacks, so this one's may not be real."]}, "run_times": {"this_property": ["Our DFT code, r²SCAN single point with density of states, 4 runs (12 atoms, 14×14×14 k-mesh for the density of states, spin-polarised): from 1.8 min (8×8×8 k-mesh) to 4.0 min (12×12×12 k-mesh) on 16 vCPUs (AMD EPYC), summing to 12 min.", "Of these, the runs added for the analysis of the shells (methods run: r²SCAN) used 96 vCPU-minutes.", "Of these, the runs added for the analysis of the Fermi level (methods run: r²SCAN) used 88 vCPU-minutes.", "A calculation may also rest on runs that weren't added for it."]}}